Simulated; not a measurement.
{"formula": "Rb4LaU3Te8", "space_group": "R-3m", "property": "band gap", "method": {"name": "HSE06, without phonons or spin–orbit coupling", "program": "dft", "known_error": "We have no test on such magnets, and in our tests on four magnetic dioxides of actinides HSE06 missed the measured gap by 0.3 eV on average."}, "notes": ["Whether the gap is direct is left open, since the calculated cell is nearly 4 copies of a smaller one, whose bands it folds together.", "Spin–orbit coupling, which is left out, splits the 5f bands of uranium, and may change this gap markedly.", "HSE06 with spin–orbit coupling isn't set up here for magnets.", "The remaining notes are on the crystal's structure and ground state.", "A partly filled 5f shell has several states in r²SCAN, and a calculation can end in one that is up to 0.1 eV per atom above the lowest, with another gap and another ranking of the magnetic orders.", "The ground state's moments on uranium are the spins alone, without the orbital moments that spin–orbit coupling brings. The real moments on uranium, and their order, may be quite different, or they may vanish.", "r²SCAN+rVV10 can choose the wrong magnetic order, or give one to a crystal that really has none."], "caution": "The crystal's structure or ground state is in some doubt; see the notes after the results.", "structure": {"cell": {"a": 9.285, "c": 25.308}, "sites": [["Rb", "3a", 0, 0, 0], ["Rb", "9e", 0.5, 0, 0], ["La", "3b", 0, 0, 0.5], ["U", "9d", 0.5, 0, 0.5], ["Te", "6c", 0, 0, 0.2356], ["Te", "18h", 0.1648, 0.8352, 0.0971]], "relaxed_in": "r²SCAN+rVV10", "starting_structure": "a calculated one from the Alexandria database"}, "values": {"band_gap_eV": 1.05, "gap_type": null, "least_direct_gap_eV": null, "band_gap_with_spin_orbit_eV": null}, "ground_state": {"method": "r²SCAN+rVV10", "program": "dft", "energy_above_hull_meV_per_atom": 0, "band_gap_eV": 0.21, "band_gap_with_spin_orbit_eV": 0.0, "magnetic_order": "ferromagnetic", "kind_of_order_is_decided_in_this_method": false}, "notes_on_the_results": {"notes": ["The remaining notes are on the crystal's structure and ground state.", "The magnetic order is undecided, since the runs disagree on how the lowest states rank."]}, "run_times": {"this_property": ["HSE06 single point with band energies, with its SCF unconverged, 2 runs (16 atoms, 16 k-points, bands at 4 k-points, spin-polarised): 57 to 79 s each on 32 vCPUs (AMD EPYC).", "PBEsol+U single point, with its SCF unconverged (16 atoms, 6 k-points, spin-polarised): 7.7 min on 4 vCPUs (AMD EPYC).", "PBEsol+U single point, 2 runs (16 atoms, 6 k-points, spin-polarised): 11 s to 6.0 min each on 4 vCPUs (AMD EPYC).", "PBEsol+U search for the lowest filling of the orbitals (16 atoms, 6 k-points, spin-polarised, light settings): 4.3 min on 4 vCPUs (AMD EPYC).", "HSE06 single point with band energies (16 atoms, 16 k-points, bands at 4 k-points, spin-polarised): 9.8 min on 32 vCPUs (AMD EPYC).", "Together these used 7.7 vCPU-hours."]}}